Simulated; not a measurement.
{"formula": "C2H14F2Fe2N2O10S2", "space_group": "P-1", "property": "magnetic ground state among collinear orders", "method": {"name": "r²SCAN+U+rVV10 (U = 2.5 eV on Fe)", "program": "dft", "known_error": "On oxides and halides with a U in our tests, it told rightly whether a magnet has a net moment or is an antiferromagnet in 158 of 184, missed measured ordered moments by 0.3 μB on average, and gave an order to 10 of 11 that really have none. Its competing phases and elements may have used one too. Put on one zero, their energies agreed within 0.13 meV per atom in nine of ten, but about one magnetic run in fifty ended in another state."}, "notes": ["The moments are spins alone, and a site's is that within a sphere whose radius is about 0.4 of its atom's shortest bond.", "A label such as Fe1 counts that element's sites, in the structure's order.", "In our tests on oxides, the gap in r²SCAN with a U missed measured ones by 0.5 eV on average, and was about as often too wide as too narrow."], "caution": "Some of these results are doubtful; see the notes after them.", "structure": {"cell": {"a": 4.958, "b": 7.272, "c": 9.082, "alpha": 72.37, "beta": 85.72, "gamma": 72.39}, "sites": [["N", "2i", 0.0864, 0.219, 0.5484], ["H", "2i", 0.07, 0.7882, 0.5175], ["H", "2i", 0.1106, 0.1062, 0.652], ["H", "2i", 0.1922, 0.5613, 0.3651], ["H", "2i", 0.1673, 0.4176, 0.6538], ["H", "2i", 0.277, 0.194, 0.4919], ["H", "2i", 0.4602, 0.9494, 0.1695], ["H", "2i", 0.4708, 0.7414, 0.1533], ["Fe", "1a", 0, 0, 0], ["Fe", "1c", 0, 0.5, 0], ["C", "2i", 0.0091, 0.4187, 0.5762], ["O", "2i", 0.2874, 0.9033, 0.8256], ["O", "2i", 0.2483, 0.3133, 0.2056], ["O", "2i", 0.3548, 0.5477, 0.8524], ["O", "2i", 0.343, 0.8613, 0.1746], ["O", "2i", 0.3887, 0.7834, 0.6014], ["S", "2i", 0.4456, 0.7267, 0.77], ["F", "2i", 0.0856, 0.2577, 0.9263]], "relaxed_in": "r²SCAN+U+rVV10 (U = 2.5 eV on Fe)", "starting_structure": "a measured one from the Crystallography Open Database"}, "values": {"magnetic_order": "ferrimagnetic", "kind_of_order_is_decided_in_this_method": true, "net_moment_μB_per_formula_unit": 0.0, "site_moments_μB": {"Fe1": 3.39, "Fe2": -3.43}, "list_of_orders": [{"order": "spins opposed in all of the Fe1–Fe2 pairs at 3.64 Å, none of the Fe1–Fe1 pairs at 4.96 Å and none of the Fe1–Fe2 pairs at 8.70 Å", "energy_meV_per_magnetic_atom": -16.6}, {"order": "the ground state's order (spins opposed in all of the Fe1–Fe2 pairs at 3.64 Å, none of the Fe1–Fe1 pairs at 4.96 Å and all of the Fe1–Fe2 pairs at 8.70 Å)", "energy_meV_per_magnetic_atom": -16.6}, {"order": "spins opposed in all of the Fe1–Fe2 pairs at 3.64 Å, all of the Fe1–Fe1 pairs at 4.96 Å and none of the Fe1–Fe2 pairs at 8.70 Å", "energy_meV_per_magnetic_atom": -16.0}, {"order": "parallel spins", "energy_meV_per_magnetic_atom": 0}]}, "ground_state": {"method": "r²SCAN+U+rVV10", "program": "dft", "energy_above_hull_meV_per_atom": 52}, "notes_on_the_results": {"notes": ["By their coarse meshes of k-points, the list's energies can be several meV off.", "Its opposed Fe moments are equal, as in an antiferromagnet, and it counts as ferrimagnetic only because no symmetry relates their sites. Spins are opposed in all of the Fe1–Fe2 pairs at 3.64 Å and in none of the Fe1–Fe1 pairs at 4.96 Å.", "This is the lowest state found from 11 collinear starts. The list's distances and energies, per Fe, are from rougher runs with fewer k-points, on the structure relaxed from parallel spins. With the two compared states relaxed and with the full k-points, this state lies 16.9 meV per Fe below parallel spins. The list leaves out further states, from −16.0 up.", "The electrons with a U may settle in several states, and this is the lowest that a search found in this cell."]}}